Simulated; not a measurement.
{"formula": "KZnPO4", "space_group": "Pna2_1", "property": "spontaneous polarisation and its reversal", "method": {"name": "r²SCAN, by the Berry phase along a path from a relaxed non-polar structure, at 0 K", "program": "The DFT code, with our own scripts for that structure, the path, the branch and the barrier", "known_error": "In our tests on 22 ferroelectric phases, the polarisation at 0 K was typically 28% from the one measured at finite temperature and usually too high, by half or more in all five with barriers under 5 meV per atom. At worst it was 6.6 times the measured one in SrBi₂Ta₂O₉ and 3.5 times in Sn₂P₂S₆, or 1.9 and 2.3 times other published values, which we took up only after seeing those misses. No measurement tests the barrier or the field."}, "notes": ["The reference was relaxed with its symmetry held, and is given with its own axes, origin and order of sites.", "Of six far references that were found, DFT was given only the one that a learned potential, PET-OMat, chose after relaxing each itself. No value here is the potential's.", "References were sought only in the crystal's primitive cell. An antipolar order that needs a larger cell wasn't tried, and could lie far lower, even below the crystal.", "The remaining notes are on the crystal's structure and ground state.", "A real form can lie above another if it is made at high pressure or temperature. DFT can also misrank two forms, as r²SCAN puts rutile above anatase, and hcp Co above bcc.", "The gap in r²SCAN is typically 20 to 30% too narrow, by our tests."], "caution": "Some of these results are doubtful; see the notes after them.", "structure": {"cell": {"a": 8.513, "b": 8.991, "c": 5.305}, "sites": [["K", "4a", 0.0029, 0.236, 0], ["Zn", "4a", 0.1965, 0.5845, 0.0092], ["P", "4a", 0.2087, 0.4238, 0.506], ["O", "4a", 0.0303, 0.4214, 0.48], ["O", "4a", 0.2178, 0.9366, 0.7398], ["O", "4a", 0.235, 0.7815, 0.1404], ["O", "4a", 0.2375, 0.0592, 0.1637]], "relaxed_in": "r²SCAN", "starting_structure": "a calculated one from the Materials Project"}, "values": {"spontaneous_polarisation_μC_per_cm2": null, "switching_barrier_upper_bound_meV_per_atom": 66.6, "polar_well_depth_upper_bound_meV_per_atom": 16.6, "ideal_switching_field_upper_bound_MV_per_cm": null, "polarisation_by_this_route_μC_per_cm2": 0, "reference_band_gap_eV": 4.41, "reference_energy_above_the_crystal_meV_per_atom": 16.6, "reference_structure": {"space_group": "Pnma", "cell": {"a": 8.205, "b": 5.596, "c": 8.795}, "sites": [["K", "4c", 0.034, 0.25, 0.1814], ["Zn", "4c", 0.1997, 0.25, 0.5531], ["P", "4c", 0.3101, 0.25, 0.8971], ["O", "4c", 0.3448, 0.25, 0.7249], ["O", "4c", 0.4713, 0.25, 0.9858], ["O", "8d", 0.2108, 0.0255, 0.9402]]}}, "ground_state": {"method": "r²SCAN", "program": "dft", "energy_above_hull_meV_per_atom": 10, "magnetic_order": "none"}, "notes_on_the_results": {"notes": ["The polarisation is given as this route's and not as the crystal's, since the route carries so little charge for its barrier that a field is unlikely to drive it.", "The polarisation by this route is under 0.3 μC/cm², which the calculation doesn't resolve, and is given as 0. The polarisation by this route is the change from the reference, a non-polar structure halfway to the reversed crystal, on the one branch that the Berry phase follows over 7 points of a path from there to the crystal, which are interpolated and not relaxed. It is the charge that this route carries, and one that moves other atoms, or turns whole molecules, can give another size or the opposite sign.", "The path has a hump, 36% of the way from the crystal to the reference. It may be far smaller or absent on a better path, and another route could be easier. Without the hump, the barrier would be the reference's own height.", "No switching field is given, since the polarisation is under 1 μC/cm².", "The path has a gap at every point that was calculated.", "The search went on to far references, which take a large shear, or a shift of over 1.2 Å for some atom or 0.56 Å as a root mean square. Their paths' values are printed only for comparison, since a real crystal may well not switch by so long a route.", "A far one, in space group Pbcn, lies 89.4 meV per atom above the crystal. Its unrelaxed path's barrier is 228 meV per atom, and it carries 0.1 μC/cm².", "The remaining notes are on the crystal's structure and ground state.", "The crystal lies 10 meV per atom above another structure of this formula, one from the Materials Project in space group P6_3."]}, "run_times": {"this_property": ["r²SCAN relaxation, 5 runs (28 atoms, 24 k-points): from 9 s (2 steps) to 27 s (13 steps) on 16 vCPUs (AMD EPYC), summing to 95 s.", "r²SCAN single point, 3 runs (28 atoms): from 12 s (108 k-points) to 13 s (90 k-points) on 16 vCPUs (AMD EPYC), summing to 38 s.", "r²SCAN single point with band energies, 2 runs (28 atoms, 24 k-points): 14 s (bands at 57 k-points) and 18 s (bands at 54 k-points) on 16 vCPUs (AMD EPYC).", "r²SCAN single point with band energies, 2 runs (28 atoms, 24 k-points): 18 s (bands at 4 k-points) and 26 s (bands at 9 k-points) on 4 vCPUs (AMD EPYC).", "r²SCAN single point with Berry-phase polarisation, 17 runs (28 atoms, 45 k-points): 23 to 35 s each on 4 vCPUs (AMD EPYC), summing to 8.6 min.", "The learned potential PET-OMat, screening of polarisation-switching paths (28 atoms, 6 paths): 85 s on 4 vCPUs (AMD EPYC).", "Together these used 87 vCPU-minutes."]}}